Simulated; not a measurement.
{"material": "amorphous Si₆₉Al₃₁ oxynitride with 28% N", "family": "silicate glasses and oxynitrides", "design": {"base": "Si", "second": "Al", "second_percent": 31, "third": null, "third_percent": 0, "fourth": null, "fourth_percent": 0, "nitrogen": 28}, "nominal_atomic_percent": {"Al": 11.84, "N": 17.31, "O": 44.5, "Si": 26.35}, "method": "One cell of this glass, which learned potentials quenched from the melt and DFT then relaxed. One cell's values scatter about the glass's. Springs kept the hot anions from pairing. So fast a quench leaves more disorder than a real glass has, and the composition may really crystallise or unmix. VASP then calculated the cells in r²SCAN+rVV10 at one k-point, without spin. A cell counts as relaxed if no force is over 0.15 eV/Å. A learned potential proposes how the ions follow a strain or a field, and directions in which it slides are pinned. That can leave one cell's modulus a fifth too high. The moduli are Voigt's averages, an upper bound. Neighbours are counted within 1.32 times the cation's usual distance to its three nearest anions, and their means are over the cations. The mean bond length averages each kind of bond's median. The formation energy is from the elements' crystals and molecules, whose runs had their own cutoff and k-meshes, with no correction. The electrons' responses are plain r²SCAN's. The spectrum is of independent electrons on a finer mesh, with the empty bands raised by HSE06's shift. Tauc's line is fitted where α is 30,000 to 200,000 per cm, and no gap is given where it ends well below the cells' lowest transitions. The index is at 633 nm, from ε∞ in a finite field, with that spectrum's dispersion.", "check_against_measurements": {"summary": "Against measurements on dense films and bulk glasses of oxides and oxynitrides, this method's mean error, and its root-mean-square error in a change, were: density 1% low and 5% (45 cases); Young's modulus 18% low and 21% (29 cases); index 1% high and 3% (34 cases); dielectric constant κ 3% low and 37% (76 cases); Tauc gap 13% low and 23% (31 cases, and 1 with no value). Over amorphous materials of all sorts, they were 1% high and 2% for 50 bond lengths, and 1% high and 13% for 53 coordination numbers. No formation energy or thermal conductivity was compared.", "properties": {"density": {"bar": "met", "least_change_taken_as_resolved": "12%"}, "Young's modulus": {"bar": "missed, with an error in a change of 21% (23% among films), against a bar of 11% and 64% for predicting no change", "least_change_taken_as_resolved": "26%"}, "refractive index": {"bar": "missed, with an error in a change of 4.1% among films, against a bar of 3.5% and 19% for predicting no change", "least_change_taken_as_resolved": "7%"}, "dielectric constant κ": {"bar": "missed, with an error in a change of 37% (45% among films), against a bar of 15% and 90% for predicting no change", "least_change_taken_as_resolved": "57%"}, "Tauc gap": {"bar": "missed, with an error in a change of 23%, against a bar of 9% and 39% for predicting no change", "least_change_taken_as_resolved": "26%"}, "mean bond length": {"bar": "missed, with an error in a change of 2.7% among films, against a bar of 2% and 22% for predicting no change", "least_change_taken_as_resolved": "4%"}, "mean coordination number": {"bar": "missed, with an error in a change of 13% (15% among films), against a bar of 10% and 69% for predicting no change", "least_change_taken_as_resolved": "17%"}}}, "atoms_in_the_cell": {"Al": 12, "N": 18, "O": 45, "Si": 27}, "density_g_per_cm3": 2.641, "youngs_modulus_gpa": 122.495, "mean_coordination": 4.128, "mean_bond_length_angstrom": 1.716, "formation_energy_ev_per_atom": -2.393, "bulk_modulus_gpa": 74.717, "shear_modulus_gpa": 49.927, "failures": [], "structure_from_the_learned_potential": {"cubic_cell_side_angstrom": 10.917, "positions_angstrom": {"Al": [[3.809, 1.511, 7.828], [4.856, 5.182, 5.651], [3.059, 7.558, 6.622], [8.937, 6.231, 9.206], [0.674, 4.81, 9.807], [7.714, 5.899, 4.47], [4.721, 2.385, 10.514], [8.31, 9.6, 4.93], [7.755, 3.905, 2.497], [10.816, 0.241, 3.749], [6.827, 6.086, 7.4], [10.016, 8.512, 10.805]], "N": [[8.024, 3.914, 0.546], [6.287, 6.101, 0.519], [0.571, 10.912, 2.075], [6.143, 1.386, 0.207], [2.111, 4.451, 8.671], [2.192, 7.772, 4.998], [3.63, 5.727, 6.991], [2.507, 0.529, 8.704], [9.329, 10.053, 0.645], [2.431, 6.606, 2.491], [6.216, 6.503, 5.409], [10.9, 7.698, 6.629], [6.24, 10.266, 7.183], [10.622, 5.904, 8.754], [8.037, 5.835, 2.64], [9.615, 5.631, 4.805], [5.318, 4.06, 10.295], [8.844, 7.082, 10.852]], "O": [[7.752, 0.824, 8.736], [3.943, 5.09, 4.198], [5.287, 2.837, 4.847], [3.935, 4.759, 1.529], [9.566, 1.751, 1.175], [7.176, 2.305, 2.668], [0.332, 9.933, 4.91], [3.849, 6.275, 10.056], [6.886, 10.685, 2.119], [0.496, 0.815, 10.453], [7.46, 5.226, 9.025], [4.536, 8.618, 5.925], [2.915, 1.899, 4.365], [4.78, 1.539, 2.468], [3.84, 0.062, 6.702], [8.673, 10.685, 6.235], [6.2, 7.573, 8.155], [10.697, 3.641, 10.677], [0.827, 8.356, 0.997], [9.731, 3.942, 2.456], [6.509, 9.279, 4.773], [2.095, 7.187, 8.281], [5.057, 0.291, 4.631], [3.041, 2.008, 10.781], [0.322, 1.884, 4.267], [7.241, 1.902, 6.37], [6.187, 9.878, 9.754], [4.601, 7.768, 3.532], [10.856, 8.572, 9.266], [8.55, 6.501, 7.225], [7.682, 8.323, 2.014], [1.966, 9.242, 6.977], [8.675, 7.924, 5.068], [4.064, 9.025, 8.402], [9.044, 10.289, 3.432], [7.469, 4.061, 4.466], [2.527, 10.317, 0.296], [2.615, 9.261, 2.749], [1.319, 5.849, 0.154], [6.195, 4.377, 6.668], [5.179, 1.449, 8.904], [1.583, 3.777, 5.798], [3.685, 2.992, 7.033], [1.84, 3.952, 3.163], [10.727, 6.445, 2.315]], "Si": [[1.668, 9.764, 1.554], [6.426, 0.594, 9.696], [4.464, 1.672, 4.044], [9.577, 6.884, 5.953], [2.553, 4.131, 7.054], [1.129, 6.749, 1.426], [6.305, 1.247, 1.854], [1.589, 2.865, 4.39], [9.736, 5.504, 3.115], [4.726, 5.405, 0.25], [7.565, 0.476, 7.148], [0.981, 8.735, 5.694], [5.752, 9.087, 8.401], [5.173, 10.218, 5.875], [8.254, 9.849, 1.964], [3.041, 5.042, 2.868], [5.594, 7.931, 4.78], [9.571, 3.33, 0.808], [2.13, 0.748, 10.34], [6.893, 4.677, 10.505], [2.948, 7.859, 3.494], [2.968, 10.123, 7.865], [10.441, 0.453, 0.795], [7.688, 6.877, 1.206], [3.045, 5.864, 8.72], [6.679, 3.186, 5.604], [0.377, 7.354, 8.297]]}}, "structure_relaxed_by_dft": {"cubic_cell_side_angstrom": 10.89, "positions_angstrom": {"Al": [[3.801, 1.511, 7.806], [4.845, 5.118, 5.625], [3.059, 7.542, 6.601], [8.913, 6.216, 9.169], [0.669, 4.79, 9.776], [7.718, 5.916, 4.467], [4.708, 2.373, 10.493], [8.297, 9.556, 4.911], [7.74, 3.899, 2.513], [10.773, 0.241, 3.73], [6.802, 6.047, 7.398], [9.989, 8.492, 10.781]], "N": [[8.002, 3.903, 0.568], [6.269, 6.078, 0.531], [0.572, 0.009, 2.062], [6.143, 1.39, 0.215], [2.108, 4.432, 8.651], [2.186, 7.743, 4.975], [3.628, 5.706, 6.97], [2.473, 0.54, 8.659], [9.283, 10.032, 0.635], [2.431, 6.6, 2.46], [6.194, 6.468, 5.388], [10.865, 7.696, 6.616], [6.231, 10.229, 7.179], [10.599, 5.886, 8.716], [8.034, 5.824, 2.636], [9.629, 5.607, 4.795], [5.297, 4.049, 10.262], [8.815, 7.071, 10.813]], "O": [[7.75, 0.821, 8.722], [3.905, 5.087, 4.187], [5.271, 2.89, 4.849], [3.913, 4.727, 1.521], [9.529, 1.741, 1.191], [7.162, 2.298, 2.695], [0.324, 9.9, 4.874], [3.837, 6.271, 10.034], [6.85, 10.654, 2.138], [0.475, 0.81, 10.417], [7.448, 5.202, 9.013], [4.524, 8.596, 5.909], [2.902, 1.913, 4.356], [4.762, 1.567, 2.465], [3.84, 0.062, 6.681], [8.669, 10.632, 6.224], [6.166, 7.531, 8.15], [10.669, 3.62, 10.647], [0.815, 8.35, 0.99], [9.724, 3.931, 2.448], [6.495, 9.256, 4.763], [2.092, 7.17, 8.252], [5.081, 0.336, 4.636], [3.026, 2.005, 10.751], [0.3, 1.878, 4.26], [7.234, 1.878, 6.34], [6.187, 9.844, 9.748], [4.596, 7.754, 3.513], [10.835, 8.561, 9.249], [8.523, 6.479, 7.209], [7.654, 8.296, 2.021], [1.966, 9.214, 6.947], [8.642, 7.868, 5.036], [4.051, 9.009, 8.389], [9.022, 10.26, 3.418], [7.482, 4.065, 4.473], [2.515, 10.286, 0.269], [2.624, 9.252, 2.732], [1.306, 5.838, 0.139], [6.206, 4.365, 6.682], [5.166, 1.437, 8.888], [1.562, 3.777, 5.782], [3.68, 2.988, 7.001], [1.806, 3.948, 3.141], [10.695, 6.443, 2.298]], "Si": [[1.669, 9.753, 1.545], [6.42, 0.59, 9.681], [4.454, 1.704, 4.044], [9.569, 6.848, 5.945], [2.543, 4.125, 7.035], [1.125, 6.744, 1.409], [6.286, 1.249, 1.864], [1.564, 2.866, 4.376], [9.732, 5.485, 3.114], [4.711, 5.389, 0.25], [7.562, 0.459, 7.135], [0.979, 8.71, 5.664], [5.736, 9.054, 8.396], [5.173, 10.198, 5.857], [8.218, 9.824, 1.956], [3.015, 5.034, 2.851], [5.581, 7.901, 4.768], [9.549, 3.317, 0.816], [2.11, 0.751, 10.296], [6.872, 4.653, 10.488], [2.946, 7.847, 3.475], [2.953, 10.1, 7.841], [10.401, 0.45, 0.793], [7.674, 6.857, 1.201], [3.041, 5.845, 8.698], [6.69, 3.185, 5.603], [0.377, 7.342, 8.277]]}}, "run_times": ["melt and quench on the learned potential PET-MAD-S 1.6 (with VASP's single points, to correct its pressure), 6 runs (97 to 102 atoms): 4,432 to 5,865 s each on 4 vCPUs (AMD EPYC, Intel Xeon).", "r²SCAN+rVV10 relaxation in VASP, 6 runs (97 to 102 atoms): 293 to 404 s each on 16 vCPUs (AMD EPYC, Intel Xeon).", "r²SCAN response to a field in VASP, 4 runs (97 to 102 atoms): 632 to 1,568 s each on 16 vCPUs (AMD EPYC, Intel Xeon).", "r²SCAN+rVV10 force constants in VASP, 4 runs (97 to 102 atoms): 353 to 590 s each on 16 vCPUs (AMD EPYC, Intel Xeon).", "r²SCAN+rVV10 elastic constants in VASP, 6 runs (97 to 102 atoms): 682 to 966 s each on 16 vCPUs (AMD EPYC).", "HSE06 levels in VASP, 4 runs (97 to 102 atoms): 112 to 145 s each on 16 vCPUs (AMD EPYC).", "r²SCAN optical spectrum in VASP, 4 runs (97 to 102 atoms): 526 to 947 s each on 16 vCPUs (AMD EPYC)."]}